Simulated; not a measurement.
{"formula": "NdZnPO", "space_group": "R-3m", "property": "lattice thermal conductivity", "of": {"temperature_K": 600}, "method": {"name": "the phonons' Boltzmann equation with three-phonon, four-phonon and isotope scattering, and wave-like tunnelling between branches, on forces from r²SCAN", "program": "Our DFT code, phono3py 4.13 and FourPhonon 1.3, with our own scripts for the force constants", "known_error": "In our test of r²SCAN near 300 K on 7 crystals with such strongly damped phonons, it was typically a factor of 1.4 from the measured value, and mostly too low."}, "notes": ["The crystal is taken as perfectly ordered, and any mixing of its elements on one kind of site, as in a solid solution, would usually lower the conductivity, and greatly if their masses differ widely.", "The conductivity is a mean over directions, for the perfect lattice as it is at 0 K, whether or not that survives to this temperature.", "The force constants were fitted to the forces in 108 randomly displaced supercells, with Born charges found by perturbation theory in our DFT code with r²SCAN.", "The strongest bonds set the cubic forces' share, which says little of a loosely held atom.", "The carriers' medians are weighted by the heat that each mode carries, and that of the free path needn't be the product of the other two. These medians follow whichever modes still carry the heat, so more scattering can raise them.", "Branches are counted from the lowest at each wavevector.", "The phonons' mesh has 1,521 wavevectors, and a listed mode's share of the heat is that of all its equivalent wavevectors together. The modes nearest Γ also stand for the longer waves that the mesh misses, so their shares, and those of the lowest frequencies, depend on the mesh.", "Tunnelling between branches is in the conductivity, and is left out of the shares of the heat and of the medians.", "The 4f levels of Nd, which scatter phonons and hold heat in a real crystal, are left out.", "Wavevectors q are in the reciprocal axes of the conventional cell.", "Our tests of these vibrations against measurement had no crystal with a partly filled 4f shell in the core.", "The remaining notes are on the crystal's structure and ground state.", "Nd is calculated as trivalent, with its 4f electrons held in the core, so their moment and levels are left out. Its PAW file is pslibrary's, regenerated with an added f projector that was set by agreement with VASP.", "The gap in r²SCAN is typically 20 to 30% too narrow, by our tests."], "caution": "Some of these results are doubtful; see the notes after them.", "structure": {"cell": {"a": 3.979, "c": 31.129}, "sites": [["Nd", "6c", 0, 0, 0.1186], ["Zn", "6c", 0, 0, 0.3039], ["P", "6c", 0, 0, 0.3853], ["O", "6c", 0, 0, 0.1949]], "relaxed_in": "r²SCAN", "starting_structure": "a calculated one from the Materials Project"}, "values": {"conductivity_W_per_m_K": 4.5, "conductivity_by_axis_W_per_m_K": {"a": 5.2, "b": 5.2, "c": 2.9}, "isotopically_pure_conductivity_W_per_m_K": 4.5, "conductivity_in_100_nm_grains_W_per_m_K": 3.0, "conductivity_by_axis_within_one_100_nm_grain_W_per_m_K": {"a": 3.6, "b": 3.6, "c": 1.7}, "frequency_below_which_heat_is_carried_in_100_nm_grains_cm-1": {"50%": 74, "90%": 138}, "percent_of_heat_by_the_lowest_three_branches_in_100_nm_grains": 68, "lattice_thermal_diffusivity_mm2_per_s": 2.0, "isochoric_heat_capacity_MJ_per_m3_K": 2.26, "heat_carriers": {"median_free_path_nm": 39, "median_speed_km_per_s": 2.7, "median_lifetime_ps": 13, "percent_of_heat_capacity_that_carries_half_the_heat": 0.75}, "frequency_below_which_heat_is_carried_cm-1": {"50%": 52, "90%": 120}, "percent_of_heat_by_frequency_cm-1": {"0 to 20": 6, "20 to 40": 21, "40 to 60": 28, "60 to 80": 16, "80 to 100": 13, "100 to 120": 6, "120 to 140": 4, "140 to 160": 2, "over 160": 4}, "percent_of_heat_by_branch": {"1": 28, "2": 24, "3": 25, "4": 4, "5": 4, "6": 2, "7 to 24": 13}, "modes_that_carry_the_most_heat": [{"branch": 3, "at": "q = (1/13, 0, 0)", "equivalent_wavevectors": 6, "frequency_cm-1": 41, "speed_km_per_s": 5.5, "lifetime_ps": 29, "percent_of_heat": 5.0}, {"branch": 3, "at": "q = (0, 1/13, 1/3)", "equivalent_wavevectors": 6, "frequency_cm-1": 44, "speed_km_per_s": 5.3, "lifetime_ps": 32, "percent_of_heat": 4.4}, {"branch": 1, "at": "q = (1/13, 0, 1/3)", "equivalent_wavevectors": 6, "frequency_cm-1": 24, "speed_km_per_s": 2.8, "lifetime_ps": 86, "percent_of_heat": 3.4}, {"branch": 2, "at": "q = (1/13, 0, 0)", "equivalent_wavevectors": 6, "frequency_cm-1": 22, "speed_km_per_s": 2.9, "lifetime_ps": 60, "percent_of_heat": 3.0}, {"branch": 3, "at": "q = (0, 0, 1/3)", "equivalent_wavevectors": 2, "frequency_cm-1": 20, "speed_km_per_s": 5.5, "lifetime_ps": 100, "percent_of_heat": 2.4}, {"branch": 3, "at": "q = (1/13, 0, 1/3)", "equivalent_wavevectors": 6, "frequency_cm-1": 44, "speed_km_per_s": 5.2, "lifetime_ps": 18, "percent_of_heat": 2.3}, {"branch": 1, "at": "q = (1/13, 0, 0)", "equivalent_wavevectors": 6, "frequency_cm-1": 22, "speed_km_per_s": 3.0, "lifetime_ps": 43, "percent_of_heat": 2.2}, {"branch": 2, "at": "q = (1/13, 0, 1/3)", "equivalent_wavevectors": 6, "frequency_cm-1": 26, "speed_km_per_s": 3.1, "lifetime_ps": 46, "percent_of_heat": 2.1}], "heat_capacity_weighted_anharmonic_linewidth_percent_of_frequency": 4.1, "cubic_forces_at_classical_thermal_displacements_percent_of_harmonic": 26, "four_phonon_percent_of_heat_carrying_phonons_scattering": 12, "tunnelling_percent_of_conductivity": 5}, "ground_state": {"method": "r²SCAN", "program": "our DFT code", "energy_above_hull_meV_per_atom": 0, "magnetic_order_without_4f_moments": "none"}, "notes_on_the_results": {"notes": ["The conductivity would be 15% higher without four-phonon scattering, and 1% lower in the relaxation-time approximation.", "Our own correction for the longest sound waves, which phono3py's mesh samples poorly, gives 11% of the conductivity.", "The grains' walls are taken to scatter every phonon. The conductivity in grains includes 0.22 W/(m K) of tunnelling, which was calculated again with the walls' scattering added to the modes' widths. The values by axis within one grain include tunnelling.", "Tunnelling isn't calculated again for the mean values without four-phonon scattering and with one isotope of each element, but is held at 0.21 W/(m K).", "By the fitted force constants, the lowest optical mode at Γ is 76 cm⁻¹, moving the atoms mostly perpendicular to c, with 50% of its kinetic energy on Zn, 29% on Nd and 20% on P; and the lowest mode of the waves that double the cell, at q = (0, 0, 3/2), is 36 cm⁻¹, moving the atoms mostly perpendicular to c, with 73% of its kinetic energy on Nd and 13% on Zn. Under 40 cm⁻¹ the fit can be off by tens of cm⁻¹, and can hide a weak instability. A mode can be low because its atoms are heavy, so these shares needn't show which atom is held most loosely.", "At 600 K its phonons are strongly damped. Heat then also shifts their frequencies, which is left out, and can change the value by a third or more.", "A separate calculation of its harmonic spectrum, by frozen waves, found no imaginary mode at its own wavevectors.", "The remaining notes are on the crystal's structure and ground state.", "Learned potentials relaxed some other structures of this formula and put them higher, and DFT didn't calculate them, so one may still be lower."]}, "run_times": {"this_property": ["Drawing of randomly displaced supercells: 1 s on 4 vCPUs (Intel Xeon).", "Our DFT code, r²SCAN single point, 76 runs: from 15 s (24 atoms, 16 k-points) to 28 s (32 atoms, 12 k-points) on 4 vCPUs (AMD EPYC), summing to 29 min.", "Our DFT code, r²SCAN single point, 36 runs: from 9 s (40 atoms, 12 k-points) to 26 s (40 atoms, 36 k-points) on 16 vCPUs (AMD EPYC), summing to 7.3 min.", "Our DFT code, r²SCAN DFPT permittivity and Born charges with their ground state (8 atoms, 98 k-points, 768-point k-mesh for the field's response in a reduced basis, 2,592-point k-mesh for the sum of the electric susceptibility): 11 min on 4 vCPUs (AMD EPYC).", "phono3py and FourPhonon, phonon Boltzmann transport with three-phonon scattering and randomly sampled four-phonon processes, after a fit of force constants to given forces (8 atoms, 1,521 three-phonon q-points): 3.2 min on 16 vCPUs (AMD EPYC).", "Together these used 5.5 vCPU-hours."]}}